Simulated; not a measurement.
{"formula": "YMgGa6", "space_group": "P4/mmm", "property": "Bader charges", "method": {"name": "r²SCAN, with Bader's analysis of the density", "program": "our DFT code", "known_error": "In our tests on over 100 crystals, our DFT code's and VASP's mean charges of an element differed by 0.01 e in the median, and by about 0.3 e at most, in perchlorates, where our DFT code's match a calculation with all the electrons."}, "notes": ["A Bader charge is not an oxidation state: in a salt it's usually smaller, and in an alloy it also counts how the atoms share the space.", "Our own script averages the atoms' charges, and gives any maximum of the density on a bond between two like atoms of a non-metal or metalloid to those atoms.", "Electrons between the atoms, as in an electride, count as an atom's unless the density has a maximum there."], "structure": {"cell": {"a": 4.195, "c": 8.356}, "sites": [["Y", "1a", 0, 0, 0], ["Mg", "1b", 0, 0, 0.5], ["Ga", "1c", 0.5, 0.5, 0], ["Ga", "1d", 0.5, 0.5, 0.5], ["Ga", "4i", 0, 0.5, 0.2628]], "relaxed_in": "r²SCAN", "starting_structure": "a calculated one from the Alexandria database"}, "values": {"mean_charges_e": {"Y": 1.5, "Mg": 1.61, "Ga": -0.52}, "mean_basin_volumes_Å3": {"Y": 15.3, "Mg": 6.0, "Ga": 21.0}}, "ground_state": {"method": "r²SCAN", "program": "our DFT code", "energy_above_hull_meV_per_atom": 91, "magnetic_order": "none"}, "run_times": {"this_property": ["Our DFT code, r²SCAN single point with Bader charges (8 atoms, 576 k-points): 17 s on 4 vCPUs (AMD EPYC)."]}}